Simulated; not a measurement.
{"formula": "Li2WO4", "space_group": "R-3", "property": "band gap", "method": {"name": "HSE06, without phonons or spin–orbit coupling, but for the values that name the coupling", "program": "dft"}, "notes": ["HSE06's band edges were sought on its k-mesh, at points where the ground state's bands lie at or near their edges, and where its own levels pointed to a narrower gap. So a place that symmetry doesn't fix is usually taken from those bands, and is only rough.", "The change that spin–orbit coupling makes to the gap is from HSE06 made self-consistent with it.", "Coordinates of k are in the reciprocal axes of the conventional cell."], "structure": {"cell": {"a": 14.336, "c": 9.553}, "sites": [["Li", "18f", 0.0191, 0.2112, 0.4135], ["Li", "18f", 0.0241, 0.2148, 0.085], ["W", "18f", 0.0202, 0.2157, 0.7493], ["O", "18f", 0.0008, 0.3287, 0.7477], ["O", "18f", 0.0913, 0.2166, 0.9034], ["O", "18f", 0.0884, 0.2143, 0.5942], ["O", "18f", 0.098, 0.2073, 0.2495]], "relaxed_in": "r²SCAN", "starting_structure": "a measured one from the Crystallography Open Database"}, "values": {"band_gap_eV": 6.77, "gap_type": "indirect", "valence_top_at": "Γ", "conduction_bottom_at": "near zone-boundary point k = (1, 0, 0)", "least_direct_gap_eV": 6.83, "least_direct_gap_at": "near k = (0.02, 0.87, 0.01)", "band_gap_with_spin_orbit_eV": 6.74, "least_direct_gap_with_spin_orbit_eV": 6.79}, "measured": ["Measured: optical gap 4.1 eV (direct allowed Tauc fit, UV-Vis Kubelka-Munk Tauc plot).", "Measured: optical gap 4.1 eV (direct-transition Tauc fit, Kubelka-Munk Tauc plot)."], "ground_state": {"method": "r²SCAN", "program": "dft", "energy_above_hull_meV_per_atom": 0, "band_gap_eV": 5.64, "band_gap_with_spin_orbit_eV": 5.6, "magnetic_order": "none"}, "notes_on_the_results": {"on_the_method": {"known_error": "In our tests on 35 oxides of early transition metals to which it gave over 4 eV, HSE06's gap was always wider than the measured one, mostly an edge of absorption, by 1.0 eV on average."}}, "run_times": {"this_property": ["HSE06 single point with band energies, 2 runs (42 atoms): 31 s (2×2×2 k-mesh, bands at 2 k-points) and 64 s (3×3×3 k-mesh, bands at 5 k-points) on 16 vCPUs (AMD EPYC).", "HSE06+SOC single point with band energies (42 atoms, 2×2×2 k-mesh, bands at 2 k-points): 2.2 min on 32 vCPUs (AMD EPYC).", "Together these used 97 vCPU-minutes."]}}